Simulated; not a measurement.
{"step": "Si–H + HF → Si–F + H₂", "site": "a dangling bond on Si, backed by three Si (a model of the Pb1 centre)", "place": "1.0 Å into the Si from interface 2, Si(001) under Si₄O₅N₂", "stack": "Si₄O₅N₂ on Si(001)", "series": ["a molecule that takes the H off one passivated site (at H122, a dangling bond on Si, backed by three Si (a model of the Pb1 centre)) in a stack of Si₄O₅N₂ on Si(001), by the molecule", "the step X–H + HF → X–F + H₂ (X is the site's own atom), at the dangling bonds in a stack of Si₄O₅N₂ on Si(001)"], "model": "The clean cell has 236 atoms and is 11.5 × 11.5 Å in the plane. It repeats 18 Å of Si and 11 Å of amorphous Si₄O₅N₂, with no vacuum. In the plane the Si has r²SCAN's lattice constant (a = 5.444 Å). The film is one small, fully bonded network of about 2.4 g/cm³, which stands in for the glass. The channel's atoms with one, two and three bonds to O or N number 4, 4 and 1 at interface 1, and 4, 5 and 3 at interface 2. The cell is one of 48 networks that were annealed by switching bonds under a model of springs, with six H atoms on chosen sorts of site. The learned potential PET-MAD relaxed the lowest, and r²SCAN chose among eight for a low energy, a clean gap, a small field in the channel and a usual density. The cell was aged until 47 anneals and pushes with PET-MAD proposed nothing that r²SCAN put 0.01 eV lower. r²SCAN then relaxed its atoms and its period. A real interface has many local structures, and this is only one.", "method": "Plane-wave PAW DFT in our DFT code, with waves that fade out about a cutoff of 510 eV and end at 561, the one k-point (¼, ¼, ¼) and 0.01 eV of Gaussian smearing. A model of springs sketched routes for this step, with its possible partners and the sides from which they meet. PET-MAD and another learned potential followed those, and proposed 2 routes. The meta-GGA r²SCAN took a single point at each one's top, and relaxed the ends of each, with all atoms free in a fixed lattice. It ran a climbing-image nudged elastic band of five inner images on 1 of them. That path dipped under an end, so it was run again from the dip. The screened hybrid HSE06 then relaxed that route's ends and band again. The values in the double range-separated hybrid HISS are single points on HSE06's structures. The values in r²SCAN+rVV10 and the GGA RPBE are single points on r²SCAN's structures. The periodic images of each stage's fitted dipole are removed by this study's own model of layered dielectrics. Every functional's start, top and end were solved with a search for lower electronic states. This is one step at one site of one model, and another mechanism can be lower. The energies have no vibrations, tunnelling or temperature.", "known_errors": "Against 10 measured activation energies of H₂'s reaction with dangling bonds and of the H's loss, with zero-point terms, HSE06 was 0.35 eV off on average (16% of their size). That missed our marks, but beat predicting no change between like cases. The others' mean misses were: HISS 0.36 eV (17%), r²SCAN 0.39 eV (18%). At the Si and Ge of a channel, its barriers counted from H₂ in the gas were on average 0.33 eV too low (21%), and its energies to free an H atom 0.48 eV too high (18%). Some of the measured barriers count from H₂ dissolved in the oxide, which could move that first error by 0.1 eV (6%) either way. Those are all in Si, SiGe, SiC or SiO₂, and no other material's, passivant's or step's energy was checked. In 162 cases drawn at random, a wider search from another seed found a top over 0.1 eV lower in r²SCAN for 11, by up to 1.05 eV (65% of its barrier). In 124 cases, VASP's r²SCAN barrier on the same structures differed by 0.01 eV on average (0.9%). A site alone was relaxed once from the clean stack's structure, with no search for lower forms. ", "conventions": "The reaction energy is the end's less the start's. Each is this route's own local minimum, with the reactants or the products side by side, and their lowest form can lie well under it. Atoms keep their numbers in the clean stack, but for added ones and the site's own H, which follow those, and z runs across the layers. Each near atom is given in one periodic image, so a bond may cross the cell's edge. An IAO charge is an atom's charge in our DFT code's intrinsic atomic orbitals.", "bonds_in_HSE06": {"broken": ["Si2–H237", "F238–H239"], "formed": ["Si2–F238", "H237–H239"]}, "barrier_eV": {"HSE06": 1.41, "HISS": 1.55, "r²SCAN": 1.32, "r²SCAN+rVV10": 1.33, "RPBE": 1.21}, "reverse_barrier_eV": {"HSE06": 1.82, "HISS": 1.97, "r²SCAN": 1.83, "r²SCAN+rVV10": 1.82, "RPBE": 1.65}, "reaction_energy_eV": {"HSE06": -0.41, "HISS": -0.43, "r²SCAN": -0.5, "r²SCAN+rVV10": -0.5, "RPBE": -0.44}, "eV over the neutral passivated site alone and HF in the gas": {"start": {"HSE06": 0.48, "HISS": 0.43, "r²SCAN": 0.27, "r²SCAN+rVV10": 0.1, "RPBE": 0.89}, "top": {"HSE06": 1.9, "HISS": 1.97, "r²SCAN": 1.6, "r²SCAN+rVV10": 1.43, "RPBE": 2.1}, "end": {"HSE06": 0.07, "HISS": 0.0, "r²SCAN": -0.23, "r²SCAN+rVV10": -0.39, "RPBE": 0.45}}, "eV over the neutral passivated site alone and H₂ in the gas": {"start": {"HSE06": 1.05, "HISS": 1.03, "r²SCAN": 1.08, "r²SCAN+rVV10": 0.96, "RPBE": 1.38}, "top": {"HSE06": 2.46, "HISS": 2.58, "r²SCAN": 2.4, "r²SCAN+rVV10": 2.29, "RPBE": 2.59}, "end": {"HSE06": 0.64, "HISS": 0.61, "r²SCAN": 0.57, "r²SCAN+rVV10": 0.47, "RPBE": 0.94}}, "reaction_energy_between_the_separated_parts_eV": {"HSE06": -0.57, "HISS": -0.61, "r²SCAN": -0.8, "r²SCAN+rVV10": -0.86, "RPBE": -0.49}, "agreement_of_the_functionals": {"spread_of_the_barrier": "0.34 eV, or 24% of HSE06's barrier", "all_give_the_reaction_energy_one_sign": true}, "paths": {"HSE06": {"distance_along_it_angstrom": [0.0, 0.99, 2.01, 3.2, 4.3, 5.2, 6.34], "uncorrected_energy_eV": [0.0, 0.12, 0.27, 1.41, 0.17, -0.27, -0.41], "lengths_angstrom": {"Si2–H237": [1.46, 1.48, 1.49, 1.64, 2.12, 2.41, 2.68], "Si2–F238": [3.03, 3.23, 2.9, 1.99, 1.64, 1.62, 1.61], "H237–H239": [2.22, 1.48, 1.48, 0.99, 0.75, 0.74, 0.74], "F238–H239": [0.95, 0.93, 0.94, 1.19, 1.89, 2.09, 2.26]}}, "r²SCAN": {"distance_along_it_angstrom": [0.0, 1.01, 2.13, 3.16, 4.23, 5.21, 6.42], "uncorrected_energy_eV": [0.0, 0.11, 0.31, 1.32, 0.17, -0.34, -0.5], "lengths_angstrom": {"Si2–H237": [1.46, 1.48, 1.5, 1.63, 2.09, 2.41, 2.7], "Si2–F238": [3.04, 3.2, 2.85, 2.03, 1.65, 1.62, 1.61], "H237–H239": [2.21, 1.46, 1.4, 0.97, 0.75, 0.74, 0.74], "F238–H239": [0.95, 0.94, 0.95, 1.2, 1.86, 2.11, 2.31]}}}, "hydrogen's_vibrations_in_r²SCAN": {"moving_atoms_with_all_others_held": ["H237", "H239"], "harmonic_modes_per_cm": {"start": [663, 692, 714, 816, 2316, 3259], "top": ["887i", 487, 1075, 1273, 1701, 1987], "end": [276, 379, 489, 721, 816, 4381]}, "zero_point_energy_to_add_eV": {"barrier": {"H": -0.12, "D": -0.085}, "reverse_barrier": {"H": -0.034, "D": -0.024}, "reaction_energy": {"H": -0.087, "D": -0.061}}}, "rates": {"about": "Estimates as (kT/h) exp(−barrier/kT), with any zero-point term above, and with no entropy or tunnelling. They are for atoms that already lie as at that end, so the supply of a reactant isn't in them. A barrier under 0.15 eV has none, nor has a path with no top between its ends, or an end that is held or that lies over a dip. The isotope ratio is from the harmonic partition functions of the modes above. An error of 0.1 eV is a factor of 18 at 125 °C, and of 6 at 400 °C.", "forward at 125 °C": {"log10_per_second": {"HSE06": -3.4, "HISS": -5.2, "r²SCAN": -2.3, "r²SCAN+rVV10": -2.4, "RPBE": -0.9}, "spread_in_decades": 4.3, "rate_over_that_with_D_for_every_moving_H": 3.2}, "forward at 400 °C": {"log10_per_second": {"HSE06": 3.5, "HISS": 2.4, "r²SCAN": 4.2, "r²SCAN+rVV10": 4.1, "RPBE": 5.0}, "spread_in_decades": 2.6, "rate_over_that_with_D_for_every_moving_H": 2.2}, "reverse at 125 °C": {"log10_per_second": {"HSE06": -9.7, "HISS": -11.6, "r²SCAN": -9.8, "r²SCAN+rVV10": -9.7, "RPBE": -7.5}, "spread_in_decades": 4.1, "rate_over_that_with_D_for_every_moving_H": 2.2}, "reverse at 400 °C": {"log10_per_second": {"HSE06": -0.2, "HISS": -1.3, "r²SCAN": -0.3, "r²SCAN+rVV10": -0.2, "RPBE": 1.0}, "spread_in_decades": 2.3, "rate_over_that_with_D_for_every_moving_H": 2.0}}, "electrons_in_HSE06": {"gap of Si, eV": 1.13, "start": {"iao_charges": {"H237": -0.09, "F238": -0.49, "H239": 0.45, "Si2": 0.05}}, "top": {"iao_charges": {"H237": -0.12, "F238": -0.52, "H239": 0.32, "Si2": 0.32}}, "end": {"iao_charges": {"H237": 0.0, "F238": -0.53, "H239": 0.03, "Si2": 0.54}}}, "ends_in_HSE06": {"start": [{"atom": "H237", "bonds_angstrom": {"Si2": 1.463}}, {"atom": "F238", "bonds_angstrom": {"H239": 0.948}}, {"atom": "H239", "bonds_angstrom": {"F238": 0.948}}, {"atom": "Si2", "bonds_angstrom": {"H237": 1.463, "Si11": 2.323, "Si3": 2.324, "Si10": 2.336}, "bond_angles_degrees": [99.3, 106.8, 107.4, 109.0, 115.7, 116.8]}], "end": [{"atom": "H237", "bonds_angstrom": {"H239": 0.744}}, {"atom": "F238", "bonds_angstrom": {"Si2": 1.609}}, {"atom": "H239", "bonds_angstrom": {"H237": 0.744}}, {"atom": "Si2", "bonds_angstrom": {"F238": 1.609, "Si10": 2.312, "Si11": 2.349, "Si3": 2.35}, "bond_angles_degrees": [101.3, 103.5, 105.0, 111.1, 116.3, 118.8]}]}, "near_atoms_in_HSE06_angstrom": {"start": {"H239": [-1.15, 1.45, -0.51], "H237": [-0.15, -0.33, 0.36], "F238": [-0.45, 1.96, -0.13], "Si2": [0.34, -0.3, 1.74], "O208": [0.4, -0.2, -2.0], "O214": [-2.07, 0.63, -1.49], "O233": [-2.59, -0.49, 0.79], "Si172": [-2.51, -0.81, -0.8], "N133": [-1.42, -2.04, -1.23], "Si159": [-0.05, -1.74, -2.25], "O232": [2.89, 0.61, 0.0], "Si3": [2.63, -0.27, 1.32], "Si166": [0.81, 1.21, -2.71], "O195": [1.61, 2.13, -1.68], "Si10": [-0.16, 1.6, 3.0], "O228": [1.07, -2.81, -1.81], "Si11": [-0.13, -2.34, 2.76], "N138": [-0.53, 2.18, -3.13], "O121": [3.22, -1.78, 1.26], "Si164": [-2.05, 1.47, -2.9], "O230": [1.35, 3.57, 1.0], "Si4": [-0.13, 3.56, 1.77], "O219": [-1.64, 3.77, 1.12], "Si1": [0.26, -4.26, 1.34], "O217": [3.2, -1.28, -2.85], "Si181": [2.0, -3.99, -1.19], "N142": [1.79, -4.29, 0.52], "O229": [-3.17, 2.62, -2.74], "N130": [3.69, -3.61, -1.41]}, "top, those over 0.1 Å from the start": {"H239": [0.0, 0.0, 0.0], "H237": [0.12, -0.93, 0.32], "F238": [-0.14, 1.13, 0.34], "Si2": [0.36, -0.18, 1.76], "O214": [-2.1, 0.57, -1.59], "Si10": [-0.14, 1.66, 3.12], "O219": [-1.55, 3.59, 1.0]}, "end, those over 0.1 Å from the start": {"H239": [1.4, -1.17, -0.39], "H237": [1.55, -1.76, 0.03], "F238": [-0.16, 0.28, 0.38], "Si2": [0.41, -0.14, 1.83], "O208": [0.38, -0.29, -2.15], "Si159": [-0.09, -1.82, -2.36], "O232": [3.02, 0.64, 0.1], "Si3": [2.72, -0.24, 1.41], "O195": [1.53, 1.99, -1.53], "Si10": [-0.12, 1.68, 3.15], "O228": [1.01, -2.96, -2.02], "Si11": [-0.15, -2.25, 2.7], "O121": [3.33, -1.73, 1.34], "O219": [-1.54, 3.54, 1.0]}}, "run_times": ["r²SCAN relaxation in our DFT code (236 atoms): 60 s on 16 vCPUs (AMD EPYC).", "r²SCAN single point with a search for lower states in our DFT code, 2 runs (236 atoms): 93 to 152 s each on 16 vCPUs (AMD EPYC).", "sketches of the reaction's routes from a model of springs: 5 s on 2 vCPUs (AMD EPYC).", "searches for saddles and their ends with a learned potential, and not DFT (238 atoms): 95 s on one shared H100.", "r²SCAN single point in our DFT code, 2 runs (238 atoms): 49 to 61 s each on 16 vCPUs (Intel Xeon).", "r²SCAN relaxation of a reaction's end in our DFT code, 6 runs (236 to 238 atoms): 62 to 164 s each on 16 vCPUs (AMD EPYC, Intel Xeon).", "search of the reaction's routes with the learned potential PET-MAD (238 atoms): 899 s on 16 vCPUs (AMD EPYC).", "r²SCAN relaxation of a reaction's end in our DFT code (238 atoms): 11 s on one H100.", "r²SCAN elastic band in our DFT code, 2 runs (238 atoms): 1,206 to 1,497 s each on 16 vCPUs (Intel Xeon).", "r²SCAN single point with a search for lower states in our DFT code, 3 runs (238 atoms): 11 to 19 s each on one H100.", "HSE06 relaxation in our DFT code (236 atoms): 245 s on 16 vCPUs (AMD EPYC).", "HSE06 single point with a search for lower states in our DFT code, 2 runs (236 atoms): 27 to 29 s each on one H200.", "HSE06 relaxation of a reaction's end in our DFT code, 2 runs (238 atoms): 15 s each on one H100.", "HSE06 elastic band in our DFT code (238 atoms): 112 s on one H100.", "HSE06 single point with a search for lower states in our DFT code, 3 runs (238 atoms): 30 to 40 s each on one H100.", "HSE06 relaxation of a reaction's end in our DFT code (236 atoms): 13 s on one H200.", "HISS single point with a search for lower states in our DFT code, 3 runs (238 atoms): 45 to 47 s each on one H100.", "HISS single point with a search for lower states in our DFT code, 2 runs (236 atoms): 42 to 48 s each on one H200.", "RPBE single point with a search for lower states in our DFT code, 3 runs (238 atoms): 11 to 14 s each on one H100.", "RPBE single point with a search for lower states in our DFT code, 2 runs (236 atoms): 75 to 190 s each on 16 vCPUs (AMD EPYC, Intel Xeon).", "r²SCAN+rVV10 single point with a search for lower states in our DFT code, 3 runs (238 atoms): 11 to 19 s each on one H100.", "r²SCAN+rVV10 single point with a search for lower states in our DFT code, 2 runs (236 atoms): 127 to 316 s each on 16 vCPUs (Intel Xeon).", "r²SCAN displacements of hydrogen in our DFT code, 3 runs (238 atoms): 225 to 457 s each on 16 vCPUs (AMD EPYC, AMD EPYC 9755)."]}